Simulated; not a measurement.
{"formula": "LiClO2", "space_group": "P4_2/ncm", "property": "band gap", "method": {"name": "HSE06, without phonons or spin–orbit coupling, but for the values that name the coupling", "program": "dft", "known_error": "In our tests on crystals other than halides to which it gave 4 to 6 eV, HSE06 missed 14 measured band gaps by 0.4 eV on average, nearly always too narrow, and 28 edges of absorption by as much, either way."}, "values": {"band_gap_eV": 4.39, "gap_type": "direct", "valence_top_at": "Γ", "conduction_bottom_at": "Γ", "least_direct_gap_eV": 4.39, "band_gap_with_spin_orbit_eV": 4.38}, "structure": {"origin_choice": 2, "cell": {"a": 4.737, "c": 9.741}, "sites": [["Li", "4b", 0.75, 0.25, 0.75], ["Cl", "4e", 0.25, 0.25, 0.0624], ["O", "8i", 0.0575, 0.0575, 0.1564]], "relaxed_in": "r²SCAN+rVV10", "starting_structure": "a measured one from the Crystallography Open Database"}, "ground_state": {"method": "r²SCAN+rVV10", "program": "dft", "energy_above_hull_meV_per_atom": 251, "band_gap_eV": 2.95, "magnetic_order": "none"}, "notes_on_the_results": {"notes": ["The gap with spin–orbit coupling is HSE06's, less the 0.01 eV that the coupling takes from the gap in r²SCAN on this structure."]}, "run_times": {"this_property": ["HSE06 single point with band energies (16 atoms, 75 k-points, bands at 5 k-points): 14 s on 16 vCPUs (AMD EPYC).", "r²SCAN single point, 2 runs (16 atoms): 7 s (75 k-points) and 9 s (192 k-points) on 4 vCPUs (AMD EPYC).", "r²SCAN single point with band energies, 2 runs (16 atoms, 75 k-points): 7 s (bands at 3 k-points) and 12 s (bands at 45 k-points) on 4 vCPUs (AMD EPYC).", "r²SCAN+SOC single point with band energies (16 atoms, 75 k-points, with a search for the band edges over many further k-points): 8 s on 16 vCPUs (AMD EPYC).", "Together these used 8.2 vCPU-minutes.", "Of these, the runs added for a study of the band edges with spin–orbit coupling (methods run: r²SCAN, r²SCAN+SOC) used 4.5 vCPU-minutes.", "A calculation may also rest on runs that weren't added for it."]}}